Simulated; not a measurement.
{"formula": "Sr2LaRh9", "space_group": "R-3m", "property": "electric field gradients and quadrupole couplings", "method": {"name": "r²SCAN", "program": "dft", "known_error": "In our tests on 74 crystals, 83 quadrupole couplings of various elements lay typically 10% from the measured ones, and within 25% four times in five, though small ones can be far off."}, "notes": ["The gradients are for atoms at rest. Vzz is the tensor's principal value of largest size. A coupling is the size of eQVzz/h, for the isotope's tabulated quadrupole moment Q (Stone, IAEA, INDC(NDS)-0833, 2021). A site's number counts its element's sites in the structure's order."], "caution": "Some of these results are doubtful; see the notes after them.", "values": {"sites": {"Sr": {"Vzz_1e21_V_per_m2": 0.18, "asymmetry": 0.0, "isotope": "87Sr", "quadrupole_coupling_size_MHz": 1.34, "highest_NQR_line_MHz": 0.224}, "La": {"Vzz_1e21_V_per_m2": 9.67, "asymmetry": 0.0, "Vzz_axis": "along c", "isotope": "139La", "quadrupole_coupling_size_MHz": 48.2, "highest_NQR_line_MHz": 10.3}, "Rh1": {"Vzz_1e21_V_per_m2": -3.14, "asymmetry": 0.0}, "Rh2": {"Vzz_1e21_V_per_m2": -1.17, "asymmetry": 0.0}, "Rh3": {"Vzz_1e21_V_per_m2": 1.55, "asymmetry": 0.01}}}, "structure": {"cell": {"a": 5.347, "c": 26.455}, "sites": [["Sr", "6c", 0, 0, 0.1411], ["La", "3a", 0, 0, 0], ["Rh", "3b", 0, 0, 0.5], ["Rh", "6c", 0, 0, 0.3317], ["Rh", "18h", 0.1636, 0.8364, 0.413]], "relaxed_in": "r²SCAN", "starting_structure": "a calculated one from the Alexandria database"}, "ground_state": {"method": "r²SCAN", "program": "dft", "energy_above_hull_meV_per_atom": 18, "magnetic_order": "none"}, "notes_on_the_results": {"notes": ["At Sr, Rh1, Rh2 and Rh3, a coarser mesh of k-points may change the gradient by up to a quarter, or by 0.04 × 10²¹ V/m² where it is small."]}, "run_times": {"this_property": ["r²SCAN single point with electric field gradients (12 atoms, 864 k-points): 13 s on 16 vCPUs (AMD EPYC).", "r²SCAN single point with electric field gradients (12 atoms, 500 k-points): 29 s on 4 vCPUs (AMD EPYC).", "Together these used 5.4 vCPU-minutes."]}}